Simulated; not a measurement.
{"series": "V in place of Si at the dislocations of Si", "what_changes": "the dislocation", "about": "These values are gathered from the members' own records, and the series may have further members that aren't given here. A pair of members is compared in the methods that have both. The methods disagree on it if two put it in opposite orders, each by more than any stated margin, and it's otherwise too close to tell if one is within that margin. Signs are counted likewise. A percentage is null where the mean size is within the margin. Agreement between methods doesn't show that they're right.", "quantities": [{"quantity": "the binding energy at the best place found, with the Fermi level at mid-gap unless a note says otherwise, in eV (positive for attraction)", "methods_and_checks": ["Plane-wave PAW DFT, on periodic arrays of dislocations 1 to 4 nm apart. r²SCAN relaxed the structures, and the other methods are single points. This kind of calculation missed its small check against measurements. In Si, r²SCAN binds neutral O 44% and neutral B 90% more strongly than measured, and neutral Au 53% more weakly, though measurements average over sites. A weaker check of sites, mostly against images of nitride alloys, passed with 9 of 10: in eight cases in GaN, AlN and diamond (four from one experiment) r²SCAN puts the solute on the observed side of the core, as its size alone would, and in GaN it picks the dislocation that gathers more Al, but not the one that gathers more Mg. Binding energies in other hosts, and the charge levels, are unchecked."], "members": [{"member": "30° Shockley partial", "note": "Its charge is −1 at the core and −1 in the perfect crystal. Its record lists doubts.", "r²SCAN": 0.47, "HSE06": 0.53, "dielectric-dependent r²SCAN hybrid": 0.5}, {"member": "90° Shockley partial (double period)", "note": "Its charge is −1 at the core and −1 in the perfect crystal.", "r²SCAN": 0.93, "HSE06": 0.99, "dielectric-dependent r²SCAN hybrid": 0.91}, {"member": "90° Shockley partial (single period)", "note": "Its charge is 0 at the core and −1 in the perfect crystal. The main value in HSE06 is for another structure at the core, which was relaxed with 3 μB, while r²SCAN's has 1. Its record lists other doubts.", "r²SCAN": 1.15, "HSE06": 1.17, "dielectric-dependent r²SCAN hybrid": 1.1}, {"member": "Frank partial of interstitial type", "note": "Its charge is 0 at the core and −1 in the perfect crystal.", "r²SCAN": 1.66, "HSE06": 1.78, "dielectric-dependent r²SCAN hybrid": 1.71}, {"member": "Frank partial of vacancy type", "note": "Its charge is 0 at the core and −1 in the perfect crystal.", "r²SCAN": 1.87, "HSE06": 2.0, "dielectric-dependent r²SCAN hybrid": 1.92}, {"member": "perfect 60° dislocation (glide set)", "note": "Its charge is 0 at the core and −1 in the perfect crystal. The main value in HSE06 and the dielectric-dependent r²SCAN hybrid is for another structure at the core, which was relaxed with 3 μB, while r²SCAN's has 1. In r²SCAN the clean cell would itself take up charge at that Fermi level, so the neutral line isn't the true reference there.", "r²SCAN": 1.24, "HSE06": 1.31, "dielectric-dependent r²SCAN hybrid": 1.2}, {"member": "Lomer edge dislocation", "note": "Its charge is −1 at the core and −1 in the perfect crystal. Its record lists doubts.", "r²SCAN": 1.15, "HSE06": 1.3, "dielectric-dependent r²SCAN hybrid": 1.24}, {"member": "perfect screw dislocation (glide set)", "note": "Its charge is −1 at the core and −1 in the perfect crystal.", "r²SCAN": 0.94, "HSE06": 1.01, "dielectric-dependent r²SCAN hybrid": 0.94}], "agreement": {"margin": 0.03, "all methods": {"on_each_member's_sign": {"agree": 8, "disagree": 0}, "on_each_pair's_order": {"agree": 25, "disagree": 1, "too_close_to_tell": 2}}, "HSE06 against r²SCAN": {"on_each_member's_sign": {"agree": 8, "disagree": 0}, "on_each_pair's_order": {"agree": 25, "disagree": 0, "too_close_to_tell": 3}, "mean_difference": 0.085, "mean_absolute_difference_as_percent_of_the_mean_size": 7.2, "mean_absolute_difference_in_changes_between_members_as_percent_of_their_mean_size": 10.0}, "dielectric-dependent r²SCAN hybrid against r²SCAN": {"on_each_member's_sign": {"agree": 8, "disagree": 0}, "on_each_pair's_order": {"agree": 25, "disagree": 1, "too_close_to_tell": 2}, "mean_difference": 0.0138, "mean_absolute_difference_as_percent_of_the_mean_size": 3.5, "mean_absolute_difference_in_changes_between_members_as_percent_of_their_mean_size": 11.6}}}]}